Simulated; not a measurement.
{"formula": "Ca2FeAl2Si4BO16", "space_group": "P-1", "property": "electric field gradients and quadrupole couplings", "method": {"name": "r²SCAN+U (U = 2.5 eV on Fe)", "program": "dft", "known_error": "In our tests on 74 crystals, none a known magnet or with a U, 83 quadrupole couplings lay typically 10% from the measured ones, but small ones can be far off, and in four salts with nearly degenerate d orbitals Fe's Mössbauer splittings were mostly 1.6 to 3 times too large."}, "notes": ["The gradients are for atoms at rest. Vzz is the tensor's principal value of largest size. A coupling is the size of eQVzz/h, for the isotope's tabulated quadrupole moment Q (Stone, IAEA, INDC(NDS)-0833, 2021). A site's number counts its element's sites in the structure's order.", "The gradients are those of the magnetic state, whose order, uneven filling of the orbitals or slight distortion can give a site a gradient or an asymmetry that the structure's symmetry forbids. Where it makes a site's atoms differ, the largest is given. An NQR line leaves out the hyperfine field of that order, which would split it.", "The remaining notes are on the crystal's structure and ground state.", "In our tests on oxides, the gap in r²SCAN with a U missed measured ones by 0.5 eV on average, and was about as often too wide as too narrow.", "r²SCAN+U can choose the wrong magnetic order, or give one to a crystal that really has none."], "caution": "Some of these results are doubtful; see the notes after them.", "structure": {"cell": {"a": 7.193, "b": 8.987, "c": 9.006, "alpha": 87.97, "beta": 77.21, "gamma": 81.17}, "sites": [["Ca", "2i", 0.1718, 0.4007, 0.0927], ["Ca", "2i", 0.2358, 0.8816, 0.6738], ["Fe", "2i", 0.232, 0.6229, 0.3825], ["Al", "2i", 0.0555, 0.2391, 0.8136], ["Al", "2i", 0.3418, 0.0861, 0.9424], ["Si", "2i", 0.2115, 0.2714, 0.4474], ["Si", "2i", 0.2181, 0.9806, 0.2736], ["Si", "2i", 0.2967, 0.5115, 0.7329], ["Si", "2i", 0.3507, 0.7363, 0.9828], ["B", "2i", 0.4659, 0.2111, 0.6299], ["O", "2i", 0.0215, 0.933, 0.2513], ["O", "2i", 0.0486, 0.3113, 0.6026], ["O", "2i", 0.1015, 0.1908, 0.9983], ["O", "2i", 0.1213, 0.4381, 0.8358], ["O", "2i", 0.1375, 0.1421, 0.3625], ["O", "2i", 0.2092, 0.6737, 0.1366], ["O", "2i", 0.2302, 0.4178, 0.3394], ["O", "2i", 0.2294, 0.6221, 0.6013], ["O", "2i", 0.2805, 0.8939, 0.9076], ["O", "2i", 0.3205, 0.8551, 0.3856], ["O", "2i", 0.3299, 0.1442, 0.7383], ["O", "2i", 0.3734, 0.6103, 0.8477], ["O", "2i", 0.386, 0.0044, 0.13], ["O", "2i", 0.4246, 0.2016, 0.4778], ["O", "2i", 0.4434, 0.2633, 0.9785], ["O", "2i", 0.4745, 0.376, 0.6619]], "relaxed_in": "r²SCAN+U (U = 2.5 eV on Fe)", "starting_structure": "a calculated one from the Alexandria database"}, "values": {"sites": {"Ca1": {"Vzz_1e21_V_per_m2": -5.72, "asymmetry": 0.99, "isotope": "43Ca", "quadrupole_coupling_size_MHz": 5.65, "highest_NQR_line_MHz": 1.08}, "Ca2": {"Vzz_1e21_V_per_m2": -4.8, "asymmetry": 0.88, "isotope": "43Ca", "quadrupole_coupling_size_MHz": 4.73, "highest_NQR_line_MHz": 0.929}, "Fe": {"Vzz_1e21_V_per_m2": 3.38, "asymmetry": 0.58}, "Al1": {"Vzz_1e21_V_per_m2": -2.23, "asymmetry": 0.4, "Vzz_axis": "at 14° to its shortest bond (to O)", "isotope": "27Al", "quadrupole_coupling_size_MHz": 7.9, "highest_NQR_line_MHz": 2.3}, "Al2": {"Vzz_1e21_V_per_m2": -1.31, "asymmetry": 0.4, "Vzz_axis": "at 15° to its shortest bond (to O)", "isotope": "27Al", "quadrupole_coupling_size_MHz": 4.66, "highest_NQR_line_MHz": 1.36}, "Si1": {"Vzz_1e21_V_per_m2": 1.47, "asymmetry": 0.77}, "Si2": {"Vzz_1e21_V_per_m2": -4.08, "asymmetry": 0.32}, "Si3": {"Vzz_1e21_V_per_m2": -1.96, "asymmetry": 0.33}, "Si4": {"Vzz_1e21_V_per_m2": 3.55, "asymmetry": 0.46}, "B": {"Vzz_1e21_V_per_m2": -0.93, "asymmetry": 0.63, "isotope": "11B", "quadrupole_coupling_size_MHz": 0.912, "highest_NQR_line_MHz": 0.485}, "O1": {"Vzz_1e21_V_per_m2": 6.35, "asymmetry": 0.39, "isotope": "17O", "quadrupole_coupling_size_MHz": 3.93, "highest_NQR_line_MHz": 1.15}, "O2": {"Vzz_1e21_V_per_m2": -6.89, "asymmetry": 0.8, "isotope": "17O", "quadrupole_coupling_size_MHz": 4.26, "highest_NQR_line_MHz": 1.16}, "O3": {"Vzz_1e21_V_per_m2": -4.94, "asymmetry": 0.28, "isotope": "17O", "quadrupole_coupling_size_MHz": 3.06, "highest_NQR_line_MHz": 0.905}, "O4": {"Vzz_1e21_V_per_m2": 5.0, "asymmetry": 0.8, "isotope": "17O", "quadrupole_coupling_size_MHz": 3.1, "highest_NQR_line_MHz": 0.847}, "O5": {"Vzz_1e21_V_per_m2": 7.57, "asymmetry": 0.29, "isotope": "17O", "quadrupole_coupling_size_MHz": 4.69, "highest_NQR_line_MHz": 1.38}, "O6": {"Vzz_1e21_V_per_m2": 5.71, "asymmetry": 0.56, "isotope": "17O", "quadrupole_coupling_size_MHz": 3.54, "highest_NQR_line_MHz": 1.01}, "O7": {"Vzz_1e21_V_per_m2": 6.01, "asymmetry": 0.65, "isotope": "17O", "quadrupole_coupling_size_MHz": 3.72, "highest_NQR_line_MHz": 1.04}, "O8": {"Vzz_1e21_V_per_m2": 6.5, "asymmetry": 0.61, "isotope": "17O", "quadrupole_coupling_size_MHz": 4.02, "highest_NQR_line_MHz": 1.14}, "O9": {"Vzz_1e21_V_per_m2": 6.64, "asymmetry": 0.45, "isotope": "17O", "quadrupole_coupling_size_MHz": 4.11, "highest_NQR_line_MHz": 1.19}, "O10": {"Vzz_1e21_V_per_m2": 7.51, "asymmetry": 0.5, "isotope": "17O", "quadrupole_coupling_size_MHz": 4.65, "highest_NQR_line_MHz": 1.33}, "O11": {"Vzz_1e21_V_per_m2": 7.15, "asymmetry": 0.54, "isotope": "17O", "quadrupole_coupling_size_MHz": 4.43, "highest_NQR_line_MHz": 1.26}, "O12": {"Vzz_1e21_V_per_m2": 8.87, "asymmetry": 0.15, "isotope": "17O", "quadrupole_coupling_size_MHz": 5.49, "highest_NQR_line_MHz": 1.64}, "O13": {"Vzz_1e21_V_per_m2": 6.22, "asymmetry": 0.81, "isotope": "17O", "quadrupole_coupling_size_MHz": 3.85, "highest_NQR_line_MHz": 1.05}, "O14": {"Vzz_1e21_V_per_m2": 8.12, "asymmetry": 0.97, "isotope": "17O", "quadrupole_coupling_size_MHz": 5.03, "highest_NQR_line_MHz": 1.34}, "O15": {"Vzz_1e21_V_per_m2": 5.27, "asymmetry": 0.48, "isotope": "17O", "quadrupole_coupling_size_MHz": 3.26, "highest_NQR_line_MHz": 0.94}, "O16": {"Vzz_1e21_V_per_m2": -9.42, "asymmetry": 0.66, "isotope": "17O", "quadrupole_coupling_size_MHz": 5.83, "highest_NQR_line_MHz": 1.63}}}, "ground_state": {"method": "r²SCAN+U", "program": "dft", "energy_above_hull_meV_per_atom": 55, "magnetic_order": "ferromagnetic", "kind_of_order_is_decided_in_this_method": false}, "notes_on_the_results": {"notes": ["By Löwdin's projections, Al1's p orbital along the axis of Vzz holds 0.44 electrons, and the two across it 0.41 each on average; Al2's p orbital along the axis of Vzz holds 0.42 electrons, and the two across it 0.42 each on average. These counts move charge from anions to cations, so they compare only between sites with like neighbours, and to about 0.03 electron. In our tests an imbalance of under 0.2 electron followed the gradient poorly.", "Where the asymmetry is near 1, Vzz's sign and axis say little.", "The remaining notes are on the crystal's structure and ground state.", "The magnetic order is undecided, since the lowest states are too close to rank with confidence."]}, "run_times": {"this_property": ["r²SCAN+U single point with electric field gradients (52 atoms, 80 k-points, spin-polarised): 94 s on 16 vCPUs (AMD EPYC).", "r²SCAN+U single point (52 atoms, 80 k-points, spin-polarised): 2.7 min on 16 vCPUs (AMD EPYC).", "Together these used 68 vCPU-minutes."]}}